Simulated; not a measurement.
{"formula": "SiC", "space_group": "P3m1", "property": "relaxed structure and formation energy", "method": {"name": "r²SCAN", "program": "our DFT code", "known_error": "On alloys and other crystals with few anions or none in our tests, it missed measured formation enthalpies by 0.05 eV per atom and volumes by 1.5% on average. Its competing phases and elements may have used one too. Put on one zero, their energies agreed within 0.13 meV per atom in nine of ten, but about one magnetic run in fifty ended in another state."}, "notes": ["A learned potential took the relaxation's first steps, and DFT finished it. No distortion of lower symmetry was looked for, except any that an order of spins or orbitals brings, so the crystal may be unstable against one.", "The hull is built from a list of measured and predicted phases of these elements, in the same method. Most of those were relaxed by a learned potential and then loosely by DFT, which in a few left the potential's cell as it was.", "A label such as Si1 counts that element's sites, in the structure's order.", "The formation energy is relative to diamond Si and graphite.", "The list of phases keeps few compounds that are far from stable, so others may well be bound, and the lowest mixture would then be lower.", "The gap in r²SCAN is typically 20 to 30% too narrow, by our tests."], "caution": "Some of these results are doubtful; see the notes after them.", "structure": {"cell": {"a": 3.078, "c": 12.593}, "sites": [["Si", "1a", 0, 0, 0], ["Si", "1a", 0, 0, 0.4005], ["Si", "1b", "1/3", "2/3", 0.2001], ["Si", "1b", "1/3", "2/3", 0.6005], ["Si", "1c", "2/3", "1/3", 0.8003], ["C", "1a", 0, 0, 0.15], ["C", "1a", 0, 0, 0.5509], ["C", "1b", "1/3", "2/3", 0.3505], ["C", "1b", "1/3", "2/3", 0.7505], ["C", "1c", "2/3", "1/3", 0.9503]], "relaxed_in": "r²SCAN", "before_relaxation": {"source": "a calculated one from the Materials Project", "space_group": "P3m1", "cell": {"a": 3.077, "c": 12.584}, "sites": [["Si", "1a", 0, 0, 0], ["Si", "1a", 0, 0, 0.4003], ["Si", "1b", "1/3", "2/3", 0.2], ["Si", "1b", "1/3", "2/3", 0.6004], ["Si", "1c", "2/3", "1/3", 0.8002], ["C", "1a", 0, 0, 0.15], ["C", "1a", 0, 0, 0.5507], ["C", "1b", "1/3", "2/3", 0.3504], ["C", "1b", "1/3", "2/3", 0.7504], ["C", "1c", "2/3", "1/3", 0.9503]]}}, "values": {"formation_energy_eV_per_atom": -0.299, "energy_above_hull_meV_per_atom": 0, "cohesive_energy_eV_per_atom": 6.44, "band_gap_eV": 2.11, "gap_is_direct": false, "least_direct_gap_eV": 3.28, "density_g_per_cm3": 3.22, "volume_Å3_per_atom": 10.33, "magnetic_order": "none", "dimensions_of_bonding": 3, "is_polar": true, "nearest_neighbours_Å": {"Si–C": 1.88}, "neighbours": {"Si1, Si2, Si3, Si4 and Si5": "4 C at 1.88 to 1.89 Å [SiC₄ tetrahedron]", "C1, C2, C3, C4 and C5": "4 Si at 1.88 to 1.89 Å"}, "shortest_distances_of_other_pairs_Å": {"Si–Si": 3.08}, "lowest_mixture_of_other_formulas": [{"formula": "C", "share_of_atoms": 0.5}, {"formula": "Si", "share_of_atoms": 0.5}], "energy_above_that_mixture_meV_per_atom": -299}, "measured": ["Measured on SiC (phase not stated): band gap 3.26 eV.", "Measured on SiC (4H, P63mc): band gap 3.2 eV (indirect).", "Measured on SiC (α, P63mc): band gap 2.9 eV (indirect, approximate).", "Measured on SiC (phase not stated): cohesive energy 1230 kJ/mol (enthalpy of atomization).", "Measured on SiC (F-43m): cohesive energy 6.48 eV per atom (with the zero-point energy taken out).", "Measured on SiC (phase not stated): cohesive energy 295 kcal/mol (four-coordinate structure).", "Measured on SiC (moissanite (hexagonal), P63mc): density 3.2 g/cm³.", "Measured on SiC (mixed 4H and 6H, P63mc): density 3.21 g/cm³ (ceramic, sintered with 1.5 wt% C added, about 0.6 wt% O in powder).", "Measured on SiC (phase not stated): density 3.2 g/cm³ (fibre).", "Measured on SiC (phase not stated): formation enthalpy -65 kJ/mol (298 K).", "Measured on SiC (phase not stated): formation enthalpy -15 kcal/mol (298 K).", "Measured on SiC (β, cubic, F-43m): formation enthalpy -65.3 kJ/mol (298 K).", "Measured on SiC (cubic, F-43m): smallest direct gap 6.0 eV (300 K).", "Measured on SiC (3C, F-43m): smallest direct gap 6.0 eV (298 K).", "Measured on SiC (R3m): volume 10.35 Å³/atom (diffraction).", "Measured on SiC (R3m): volume 10.33 Å³/atom (diffraction)."], "notes_on_the_results": {"notes": ["Through its 4 C, each Si shares corners with 12 Si (Si–C–Si 109 to 110°).", "Another structure of this formula, a measured one (COD 9010158) in space group P6_3mc, lies 1 meV per atom below the crystal, which counts as a tie, and has nearly the same volume.", "Another structure of this formula is level with the crystal within the error of its estimate. The estimate rests on a stored DFT result in VASP's r²SCAN, shifted by a fit to the scale of our DFT code's r²SCAN. Only the shift depends on a structure that a learned potential relaxed.", "No moments survive from a start with parallel spins.", "The band gap is indirect, from Γ to L. The least direct gap lies at L."]}, "run_times": {"relaxation_and_ground_state": ["The learned potential PET-MAD, first guess at the structure, which DFT may not use (10 atoms): 15 s on 4 vCPUs (AMD EPYC).", "Our DFT code, r²SCAN single point, 2 runs (10 atoms): 8 s (144 k-points, spin-polarised) and 8 s (432 k-points) on 4 vCPUs (AMD EPYC).", "Our DFT code, r²SCAN relaxation (10 atoms, 144 k-points, 5 steps): 8 s on 4 vCPUs (AMD EPYC).", "Our DFT code, r²SCAN single point with band energies, 3 runs (10 atoms, 144 k-points): from 6 s (bands at 27 k-points) to 11 s (bands at 96 k-points) on 4 vCPUs (AMD EPYC), summing to 23 s.", "Together these used 4.1 vCPU-minutes."]}}